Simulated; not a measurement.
{"formula": "Ni2CoSe4", "space_group": "C2/m", "property": "band gap", "method": {"name": "HSE06, without phonons or spin–orbit coupling", "program": "dft", "known_error": "In our tests HSE06 left no gap in two magnets that are measured to have one of about 1 eV or more."}, "notes": ["The calculation keeps the crystal's symmetry, so it could miss a gap that needs orbitals or charges to order, or atoms to pair.", "The remaining notes are on the crystal's structure and ground state.", "Without a U, r²SCAN can turn an insulating sulfide or selenide with moments into a metal, as r²SCAN did GaV₄S₈ in our tests, though most such metals had no gap in HSE06 either.", "r²SCAN can give a metal moments that are too large, or that the real one lacks, and can choose the wrong order."], "caution": "Some of these results are doubtful; see the notes after them.", "values": {"band_gap_eV": 0.0}, "structure": {"cell": {"a": 11.96, "b": 3.631, "c": 6.162, "beta": 119.14}, "sites": [["Ni", "4i", 0.2648, 0, 0.2849], ["Co", "2a", 0, 0, 0], ["Se", "4i", 0.1174, 0, 0.4489], ["Se", "4i", 0.3682, 0, 0.0252]], "relaxed_in": "r²SCAN", "starting_structure": "a calculated one from the Materials Cloud three-dimensional crystals database, as copied in the data set Massive Atomic Diversity"}, "ground_state": {"method": "r²SCAN", "program": "dft", "energy_above_hull_meV_per_atom": 69, "band_gap_eV": 0.0, "magnetic_order": "antiferromagnetic"}, "notes_on_the_results": {"notes": ["HSE06's state is the lower of two that were found with the d or f orbitals filled differently, by 6 meV per atom.", "The remaining notes are on the crystal's structure and ground state.", "The crystal lies 69 meV per atom above another structure of this formula, one built by analogy with a form of Ni₂CoS₄, in space group Imma.", "In its magnetic order, a distortion strains the crystal by up to 0.3%, which is averaged out in the structure that is given."]}, "run_times": {"this_property": ["HSE06 single point with band energies, 2 runs (14 atoms, 80 k-points, bands at 10 k-points, spin-polarised): 90 min to 2.7 h each on 16 vCPUs (AMD EPYC).", "PBEsol+U single point, 6 runs (14 atoms, 12 k-points, spin-polarised): 9 to 15 s each on 4 vCPUs (AMD EPYC), summing to 74 s.", "PBEsol+U search for the lowest filling of the orbitals (14 atoms, 12 k-points, spin-polarised, light settings): 57 s on 4 vCPUs (AMD EPYC).", "Together these used 68 vCPU-hours."]}}